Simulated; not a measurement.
{"reaction": "GaMeCl2 → GaCl2 + Me", "what": "Loss of Me from dichloro(methyl)gallium as a radical, in the gas", "ligands": {"Me": "methyl"}, "about": "Each species is calculated as one uncharged molecule in vacuum, in its lowest form found, whatever its form in a real solid, liquid or vapour. Molecules are chosen to fill series, and some have never been made.", "series": ["Loss of Me from MMeCl2 as a radical, in the gas", "Loss of X from GaCl2X as a radical, in the gas", "Loss of Me from GaMeZ2 as a radical, in the gas", "Loss of Me from GaMeₙCl₃₋ₙ as a radical, in the gas"], "method": {"program": "The DFT code, in Gaussian basis sets, with all electrons and scalar relativity (X2C).", "structures": "Shapes, conformers and spins were searched with the learned potential OrbMol-v2. The lowest few of each spin were then relaxed in PBE0-D3(BJ), which also gave the harmonic vibrations. That used x2c-TZVPPall on C and H, and the energies' basis on other atoms.", "energies": "Single points on those structures, each with a search for lower electronic states, in x2c-TZVPPall (quadruple zeta from K on) with added diffuse functions, and with no counterpoise correction. Open shells are unrestricted, and so is a singlet where that lowers it. Each species has the spin that is lowest in ωB97M-V, which is the main method. ωB97M(2) is a double hybrid.", "CCSD(T)": "On restricted Hartree–Fock orbitals, in x2c-TZVPPall, plus MP2's change on going to x2c-QZVPPall with added diffuse functions. Hf to Hg instead have cc-pwCVTZ-PP and cc-pwCVQZ-PP, with core potentials. The valence is correlated, with any shells just under it, and the rest is frozen. It isn't extrapolated to a complete basis.", "thermal_terms": "An ideal gas at 1 bar, of rigid rotors with PBE0-D3(BJ)'s unscaled harmonic vibrations. The entropy of modes under about 100 cm⁻¹ is damped by Grimme's formula. Only one conformer counts, so entropies and free energies of floppy molecules are rough. All the methods share these terms, and the spin–orbit shift.", "charges_and_bond_orders": "Intrinsic charges and spin populations come from the DFT code's own form of intrinsic atomic orbitals, and bond orders are Wiberg–Mayer indices in similar orbitals.", "spin_orbit_coupling": "Only degenerate radicals' first-order lowering is counted, from their PBE0 orbitals, or for a free atom from the DFT code's built-in PBE atom."}, "check_against_measurements": "This reaction counts as unchecked, as the check had too few cases like it. On 36 measured main-group bond enthalpies (nearly all to H, halogens or alkyls, and none of them to Ga or In), ωB97M-V is off by a mean of 10 kJ/mol (3.1%), and passes the marks that were set beforehand.", "check_of_the_search": "Of 139 random reactions that were searched again, with 2.5 times the effort and other random starts, 0 of 263 species and 2 of 32 saddles came out over 4 kJ/mol lower. The largest fall in a barrier was 41 kJ/mol (13%). The reaction enthalpies moved by a mean of 0.1 kJ/mol (0.04%). That leaves out 1 whose repeat hadn't ended.", "products_less_reactants": {"enthalpy_at_298_K_kJ_per_mol": {"ωB97M-V": 315.6, "PBE0-D3(BJ)": 306.2, "r²SCAN-D4": 291.6, "ωB97M(2)": 321.2, "CCSD(T)": 320.1}, "agreement": "The 5 values agree on its sign. They span 30 kJ/mol, or 9% of ωB97M-V's.", "its_parts_kJ_per_mol": {"ωB97M-V electronic energy": 329.2, "spin–orbit shift": 0.0, "PBE0-D3(BJ) zero-point energy": -17.5, "heating to 298 K": 3.9}, "PBE0-D3(BJ)_entropy_at_298_K_J_per_mol_K": 147, "ωB97M-V_Gibbs_energy_at_1_bar_kJ_per_mol": {"298 K": 272, "500 K": 241, "700 K": 210}, "D3(BJ)_dispersion's_part_of_PBE0's_value_kJ_per_mol": 5.2}, "the_broken_bond_in_PBE0-D3(BJ)": {"ligand": "Me", "distances_Å": {"Ga–C": 1.93}, "bond_order": 0.9, "relaxed_force_constant_N_per_m": 253, "ligand's_intrinsic_charge_e": -0.24, "ligand's_Bader_charge_e": -0.3, "electronic_energy_to_part_the_unrelaxed_fragments_kJ_per_mol": 351, "their_relaxation_afterwards_kJ_per_mol": {"the rest": -2, "the ligand": -30}}, "ceilings_on_the_rate": {"method": "A rough ceiling, as no path was searched: the equilibrium constant, times the rate at which the two products would rejoin if every collision of hard spheres 5 Å across did so, and at most kT/h. A barrier to rejoining, a change of spin or the need to line up makes the real rate lower, perhaps by powers of ten. It's the forward rate alone, in the high-pressure limit, so a small molecule at a reactor's pressure can be far slower, and a surface far faster. The rates aren't checked against measurements, and an error of 10 kJ/mol changes one 8-fold at 300 °C. The methods share their entropies, whose error can be tenfold too, and isn't in the spread.", "200 °C": {"log10_of_the_rate_per_s": {"ωB97M-V": -17.0, "PBE0-D3(BJ)": -16.0, "r²SCAN-D4": -14.4, "ωB97M(2)": -17.6, "CCSD(T)": -17.5}, "spread_across_methods_in_powers_of_ten": 3.3, "in_ωB97M-V": {"set_by": "the products' parting", "ΔH_kJ_per_mol": 315, "log10_of_the_prefactor_of_exp(−ΔH/RT)_per_s": 17.8}}, "300 °C": {"log10_of_the_rate_per_s": {"ωB97M-V": -10.9, "PBE0-D3(BJ)": -10.1, "r²SCAN-D4": -8.7, "ωB97M(2)": -11.4, "CCSD(T)": -11.3}, "spread_across_methods_in_powers_of_ten": 2.7, "in_ωB97M-V": {"set_by": "the products' parting", "ΔH_kJ_per_mol": 315, "log10_of_the_prefactor_of_exp(−ΔH/RT)_per_s": 17.8}}, "400 °C": {"log10_of_the_rate_per_s": {"ωB97M-V": -6.7, "PBE0-D3(BJ)": -5.9, "r²SCAN-D4": -4.8, "ωB97M(2)": -7.1, "CCSD(T)": -7.0}, "spread_across_methods_in_powers_of_ten": 2.3, "in_ωB97M-V": {"set_by": "the products' parting", "ΔH_kJ_per_mol": 314, "log10_of_the_prefactor_of_exp(−ΔH/RT)_per_s": 17.7}}}, "species": [{"species": "GaMeCl2", "name": "dichloro(methyl)gallium", "formula": "CH3Cl2Ga", "spin": "singlet", "starts_relaxed": {"by the learned potential": 24, "by DFT, until clearly higher": 3}, "in_PBE0-D3(BJ)": {"bonds_to_the_centre": [{"ligand": "Me", "count": 1, "distances_Å": {"Ga–C": 1.93}, "bond_order": 0.9, "relaxed_force_constant_N_per_m": 253, "ligand's_intrinsic_charge_e": -0.24}, {"ligand": "Cl", "count": 2, "distances_Å": {"Ga–Cl": 2.13}, "bond_order": 0.98, "relaxed_force_constant_N_per_m": 240, "ligand's_intrinsic_charge_e": -0.32}], "angles_degrees": {"C–Ga–Cl": [123], "Cl–Ga–Cl": [114]}, "centre's_charge_e": {"intrinsic": 0.88, "Bader": 1.49}, "dipole_moment_D": 2.87, "highest_filled_level_eV": -8.81, "orbital_gap_eV": 7.6, "zero_point_energy_kJ_per_mol": 101.0, "entropy_at_298_K_J_per_mol_K": 350, "strongest_harmonic_infrared_bands_[cm⁻¹,km/mol]": [[392, 27], [429, 95], [605, 27], [740, 17], [779, 43]], "atoms_Å": "Ga 0.000 0.000 0.000; C -0.893 -1.240 1.180; H -1.781 -1.626 0.678; H -1.206 -0.723 2.086; H -0.231 -2.068 1.428; Cl 1.779 -0.473 -1.070; Cl -0.720 1.972 -0.362"}}, {"species": "GaCl2", "name": "gallium dichloride", "formula": "Cl2Ga", "spin": "doublet", "⟨S²⟩_in_ωB97M-V": 0.754, "starts_relaxed": {"by the learned potential": 8, "by DFT, until clearly higher": 3}, "in_PBE0-D3(BJ)": {"bonds_to_the_centre": [{"ligand": "Cl", "count": 2, "distances_Å": {"Ga–Cl": 2.154}, "bond_order": 1.04, "relaxed_force_constant_N_per_m": 208, "ligand's_intrinsic_charge_e": -0.29}], "angles_degrees": {"Cl–Ga–Cl": [119]}, "centre's_charge_e": {"intrinsic": 0.58, "Bader": 1.1}, "centre's_intrinsic_spin_population": 0.69, "dipole_moment_D": 1.74, "highest_filled_level_eV": -7.15, "orbital_gap_eV": 2.98, "zero_point_energy_kJ_per_mol": 5.3, "entropy_at_298_K_J_per_mol_K": 302, "strongest_harmonic_infrared_bands_[cm⁻¹,km/mol]": [[113, 4], [363, 22], [412, 102]], "atoms_Å": "Ga 0.000 0.000 0.000; Cl -2.016 -0.518 0.554; Cl 1.107 -1.304 -1.309"}}, {"species": "Me", "name": "methyl radical", "formula": "CH3", "smiles": "[CH3]", "spin": "doublet", "⟨S²⟩_in_ωB97M-V": 0.753}], "run_times": ["search over shapes, conformers and spins, with the learned potential OrbMol-v2, 3 runs (3 to 7 atoms): 12 to 28 s each on 4 vCPUs (AMD EPYC).", "PBE0-D3(BJ) relaxations and vibrations, in the DFT code, 3 runs (3 to 7 atoms): 14 to 156 s each on 4 vCPUs (AMD EPYC, Intel Xeon).", "single points in four functionals, with PBE0's charges and bond orders, in the DFT code, 3 runs (3 to 7 atoms): 15 to 58 s each on 4 vCPUs (AMD EPYC).", "CCSD(T) in a triple-zeta basis, and MP2 in a quadruple-zeta one, in the DFT code (7 atoms): 24 s on 8 vCPUs (AMD EPYC).", "CCSD(T) in a triple-zeta basis, and MP2 in a quadruple-zeta one, in the DFT code, 2 runs (3 to 4 atoms): 4 to 15 s each on 4 vCPUs (AMD EPYC).", "PBE0-D3(BJ) single points of the two unrelaxed fragments, in the DFT code (3 atoms): 6 s on 4 vCPUs (AMD EPYC)."]}